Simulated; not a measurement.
{"formula": "Sn6SiO8", "space_group": "F-43m", "property": "a calculation that gave no result", "of": {"calculation": "band gap's change with temperature"}, "method": {"name": "the non-adiabatic theory of Allen, Heine and Cardona, with r²SCAN's electrons and harmonic phonons from displaced atoms in a supercell", "program": "VASP 6.6.1, and our DFT code for the ground state and the response to a field"}, "notes": ["The remaining notes are on the crystal's structure and ground state.", "The gap in r²SCAN is typically 20 to 30% too narrow, by our tests."], "caution": "The crystal's structure or ground state is in some doubt; see the notes after the results.", "structure": {"cell": {"a": 10.358}, "sites": [["Sn", "24f", 0.2411, 0, 0], ["Si", "4c", 0.25, 0.25, 0.25], ["O", "16e", 0.1579, 0.1579, 0.1579], ["O", "16e", 0.8964, 0.8964, 0.8964]], "relaxed_in": "r²SCAN", "starting_structure": "a calculated one from the Open Quantum Materials Database"}, "ground_state": {"method": "r²SCAN", "program": "our DFT code", "energy_above_hull_meV_per_atom": 54, "magnetic_order": "none"}, "notes_on_the_results": {"notes": ["In r²SCAN it has an imaginary phonon, of 6i meV, away from Γ, so there are no harmonic vibrations to average over. So soft a mode depends on the functional and the meshes, and needn't mean that the crystal distorts. That phonon's wave vector is (1, 0, 0), in the reciprocal axes of the cell that is given.", "The remaining notes are on the crystal's structure and ground state.", "Another structure of this formula, a measured one (COD 9010609) in space group P6_3mc, lies 9 meV per atom below the crystal."]}, "run_times": {"this_calculation": ["Our DFT code, r²SCAN single point (15 atoms, 4×4×4 k-mesh): 8 s on 4 vCPUs (AMD EPYC).", "Our DFT code, r²SCAN DFPT permittivity and Born charges with their ground state (15 atoms, 4×4×4 k-mesh, further k-points of its own for the field's response): 11 s on 16 vCPUs (AMD EPYC).", "The learned potential PET-OMAD, relaxation, and quasi-harmonic phonons in supercells (15-atom unit cell): 83 s on 4 vCPUs (AMD EPYC).", "The learned potential PET-MAD, relaxation, and quasi-harmonic phonons in supercells (15-atom unit cell): 75 s on 4 vCPUs (Intel Xeon)."]}}